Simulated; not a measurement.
{"formula": "YIrF6", "space_group": "R-3", "property": "vacancy", "of": {"defect": "Ir vacancy", "charge": 0}, "method": {"name": "r²SCAN supercell, relaxed in a fixed cell", "program": "dft", "known_error": "In 25 pure metals the vacancy's energy was 0.3 eV from the measured one on average and up to 1.1 eV off, and five vacancies other than O's in compounds with a gap were 0.2 to 1.1 eV too low; no alloy or metallic compound was checked, and of magnetic compounds only two oxides, whose O vacancies were 0.3 and 0.9 eV too high."}, "notes": ["Only the neutral defect was calculated, though in a crystal with a gap a charged one may cost less.", "The values leave out spin–orbit coupling.", "The remaining notes are on the crystal's structure and ground state.", "In our tests on compounds of Rh, Ir, Pd, Pt or Au with oxygen or a halogen, the gap in r²SCAN was typically 30 to 50% narrower than HSE06's, which may itself be too wide.", "With spin–orbit coupling a gap in r²SCAN is usually too narrow, so it needn't be nearer the real one than the gap without."], "structure": {"cell": {"a": 5.279, "c": 14.838}, "sites": [["Y", "3a", 0, 0, 0], ["Ir", "3b", 0, 0, 0.5], ["F", "18f", 0.0193, 0.3719, 0.2474]], "relaxed_in": "r²SCAN", "starting_structure": "a calculated one from the Alexandria database"}, "values": {"formation_energy_with_its_atom_put_in_its_element_eV": null, "element_as": null, "change_of_net_moment_muB": null}, "ground_state": {"method": "r²SCAN", "program": "dft", "energy_above_hull_meV_per_atom": 73, "magnetic_order": "none"}, "notes_on_the_results": {"notes": ["Its energy isn't settled. Of the 27 atoms over 5.0 Å away, it moves 3 by more than the 0.5 Å that is allowed. The largest such move is F's 0.56 Å, so the supercell may be too small for it, or the crystal unstable. It changes the moments of atoms over 5.0 Å away by up to 0.6 μB, so either its own holes or electrons have settled far from it, or the whole supercell has turned magnetic. In a supercell of 64 atoms that repeats every 10.6 Å, the calculation gave −0.04 eV for the vacancy, against fcc Ir (space group Fm-3m). The cell's net moment changed by 3.00 μB. A lone vacancy's energy in this crystal may be very different, so nothing here counts as a value. A learned potential (PET-OMat) gave DFT its first guess. Five further starting structures for DFT had a new bond or two between the vacancy's anions, or one anion moved into the empty site. One of the first kind gave the lowest form, though those anions moved apart again."]}, "run_times": {"this_property": ["The learned potential PET-OMat, relaxations of a supercell with a vacancy (63 atoms, 1 defect position): 64 s on 16 vCPUs (AMD EPYC).", "r²SCAN relaxation in a fixed cell, 15 runs (9 k-points): from 23 s (63 atoms, 8 steps) to 3.4 min (63 atoms, spin-polarised, 17 steps) on 16 vCPUs (AMD EPYC), summing to 19 min.", "r²SCAN single point, 17 runs (63 atoms, spin-polarised): from 23 s (9 k-points) to 62 s (16 k-points) on 16 vCPUs (AMD EPYC), summing to 12 min.", "r²SCAN single point, 2 runs (8 atoms): 4 s (72 k-points) and 4 s (128 k-points) on 4 vCPUs (AMD EPYC).", "Together these used 8.4 vCPU-hours.", "Its runs, timed or not, include those on the perfect crystal, but not any shared ones behind its element's energy."]}}